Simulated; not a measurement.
{"formula": "Nb2NiSe4S2", "space_group": "C2/m", "property": "band gap", "method": {"name": "HSE06, without phonons or spin–orbit coupling", "program": "dft", "known_error": "In our tests HSE06 closed several narrow gaps, of up to 0.3 eV, and an optical one of 0.75 eV. A zero can also be false where the real crystal has a lower symmetry."}, "notes": ["The calculation keeps the crystal's symmetry, so it could miss a gap that needs orbitals or charges to order, or atoms to pair."], "structure": {"cell": {"a": 12.35, "b": 3.347, "c": 10.033, "beta": 116.37}, "sites": [["Ni", "2a", 0, 0, 0], ["Nb", "4i", 0.3268, 0, 0.7198], ["Se", "4i", 0.0036, 0, 0.7703], ["Se", "4i", 0.3411, 0, 0.4555], ["S", "4i", 0.1968, 0, 0.1141]], "relaxed_in": "r²SCAN+rVV10", "starting_structure": "a calculated one from the Open Quantum Materials Database"}, "values": {"band_gap_eV": 0.0}, "ground_state": {"method": "r²SCAN+rVV10", "program": "dft", "energy_above_hull_meV_per_atom": 22, "band_gap_eV": 0.0, "magnetic_order": "none"}, "run_times": {"this_property": ["HSE06 single point with band energies (9 atoms, 108 k-points, bands at 8 k-points): 33 s on 16 vCPUs (AMD EPYC).", "HSE06 single point (9 atoms, 108 k-points): 15 s on 16 vCPUs (AMD EPYC).", "Together these used 13 vCPU-minutes."]}}